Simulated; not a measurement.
{"formula": "MgMn3F8", "space_group": "Pm-3m", "property": "relaxed structure and formation energy", "method": {"name": "r²SCAN+U (U = 1.7 eV on Mn)", "program": "dft", "known_error": "On oxides and halides with a U in our tests, it missed measured formation enthalpies by 0.03 eV per atom and volumes by 1% on average. Its competing phases and elements may have used any of our builds. Put on one zero, their energies agreed within 0.13 meV per atom in nine of ten, but about one magnetic run in fifty ended in another state."}, "notes": ["A learned potential took the relaxation's first steps, and DFT finished it. No distortion of lower symmetry was looked for, except any that an order of spins or orbitals brings, so the crystal may be unstable against one.", "The hull is built from a list of measured and predicted phases of these elements, in the same method. Most of those were relaxed by a learned potential and then loosely by DFT, which in a few left the potential's cell as it was.", "The energies of the metals with a U, and of O₂, F₂ and Cl₂, each have a shift that is fitted to measured formation enthalpies.", "In our tests on fluorides of Cr and Co, the method favoured the metal's higher valence by about 0.2 eV per metal atom, which bears on the energy above the hull.", "The formation energy is relative to hcp Mg, Mn's fitted energy and F₂'s fitted energy.", "Our list of phases has no other structure of this formula, so none was compared.", "Its gap is called direct or indirect in the zone of the magnetic cell, which is twice as large as the crystal's primitive cell and folds its bands.", "In our tests on five chlorides and bromides, the gap in r²SCAN with a U was up to 1.5 eV too narrow. We have tested no fluoride, whose gap may be several eV too narrow.", "r²SCAN+U can choose the wrong magnetic order, or give one to a crystal that really has none."], "caution": "Some of these results are doubtful; see the notes after them.", "values": {"formation_energy_eV_per_atom": -3.11, "energy_above_hull_meV_per_atom": 68, "band_gap_eV": 4.31, "gap_is_direct": true, "least_direct_gap_eV": 4.31, "density_g_per_cm3": 4.23, "volume_Å3_per_atom": 11.17, "magnetic_order": "antiferromagnetic", "kind_of_order_is_decided_in_this_method": false, "net_moment_μB_per_formula_unit": 0.0, "dimensions_of_bonding": 3, "is_polar": false, "nearest_neighbours_Å": {"Mg–F": 2.17, "Mn–F": 2.23}, "neighbours": {"Mg": "8 F at 2.17 Å [MgF₈ cube]", "Mn": "8 F at 2.23 Å [MnF₈ cube]", "F": "1 Mg at 2.17 Å and 3 Mn at 2.23 Å"}, "shortest_distances_of_other_pairs_Å": {"Mg–Mn": 3.62, "Mn–Mn": 3.62}, "lowest_mixture_of_other_formulas": [{"formula": "MnF2", "space_group": "P4_2/mnm", "share_of_atoms": 0.75, "formation_energy_eV_per_atom": -2.953, "structure_is_from": "the Materials Project"}, {"formula": "MgF2", "space_group": "P4_2/mnm", "share_of_atoms": 0.25, "formation_energy_eV_per_atom": -3.849, "structure_is_from": "the Materials Project"}], "energy_above_that_mixture_meV_per_atom": 68}, "structure": {"cell": {"a": 5.117}, "sites": [["Mg", "1a", 0, 0, 0], ["Mn", "3c", 0, 0.5, 0.5], ["F", "8g", 0.2451, 0.2451, 0.2451]], "relaxed_in": "r²SCAN+U (U = 1.7 eV on Mn)", "before_relaxation": {"source": "a calculated one from the Alexandria database", "space_group": "Pm-3m", "cell": {"a": 5.187}, "sites": [["Mg", "1a", 0, 0, 0], ["Mn", "3c", 0, 0.5, 0.5], ["F", "8g", 0.2453, 0.2453, 0.2453]]}}, "notes_on_the_results": {"notes": ["Through its 8 F, Mg shares edges with 12 Mn. Through its 8 F, Mn shares edges with 4 Mg and 8 Mn.", "The magnetic order is undecided, since the lowest states are too close to rank with confidence.", "The gap depends on the order: in r²SCAN+U and on the same k-points, another state, with a net moment of 5.0 μB per formula unit, has a gap that is 0.19 eV narrower.", "Occupations of the d shells' natural orbitals, out of 1 for each spin, with U = 1.7 eV on Mn: Mn, majority 1.00 × 5 and minority 0.05 × 3, 0.02 × 2."]}, "run_times": {"relaxation_and_ground_state": ["The learned potential PET-OMat, first guess at the structure, which DFT may not use (12 atoms): 6 s on 4 vCPUs (Intel Xeon).", "r²SCAN+U single point, 10 runs (spin-polarised): from 7 s (12 atoms, 5×5×5 k-mesh, light settings) to 23 s (24 atoms, 64 k-points, light settings) on 4 vCPUs (AMD EPYC), summing to 2.2 min.", "r²SCAN+U single point (24 atoms, 216 k-points, spin-polarised): 15 s on 16 vCPUs (AMD EPYC).", "r²SCAN+U relaxation (12 atoms, 5×5×5 k-mesh, spin-polarised, 5 steps): 14 s on 4 vCPUs (AMD EPYC).", "r²SCAN+U relaxation (12 atoms, 432 k-points, spin-polarised, 4 steps): 15 s on 16 vCPUs (AMD EPYC).", "r²SCAN+U single point with band energies, 2 runs (24 atoms, 216 k-points, spin-polarised): 17 s (bands at 12 k-points) and 29 s (bands at 44 k-points) on 16 vCPUs (AMD EPYC).", "Together these used 30 vCPU-minutes."]}}